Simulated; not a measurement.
{"formula": "Ba2ScCl7", "space_group": "P2_1/c", "property": "orbital make-up of the electronic states", "method": {"name": "r²SCAN+rVV10, with Löwdin's projections of the states", "program": "our DFT code", "known_error": "In our tests on 61 crystals, our DFT code and VASP agreed within 0.05 eV on a centre and 1 point on a share nine times in ten, but another choice of orbitals often changes a share by 10 to 60% of itself, and typically moves a centre by 0.1 eV, or by 0.3 for an early metal's d and 0.7 for a metal's p."}, "notes": ["Our DFT code projects the states on free atoms' orbitals, made orthogonal by Löwdin's method, and our own script averages over energy, so counts and shares are approximate.", "A shell's centre is the mean energy of the middle 80% of its filled states, over all its element's atoms, and its marks are the means around their 10% and 90% points. Its count includes its share of the bonds, so a formally empty shell has one too.", "Energies are from the valence-band top, and states are counted down to −17 eV. A shell may have gaps between its marks, so its centre is a mean and needn't be a level. Weight in a distant band can pull a mark far out, and the centre too.", "The shares of the highest filled and the lowest empty state are means over any states that are degenerate with them. Those within 0.3 eV can differ, since a flatter band nearby can outweigh that state.", "The rest of the states lies in shells that aren't named, such as most elements' outer s, or in no orbital, as between the atoms. Most metals' empty p shells aren't projected on, so their neighbours' counts and shares take in part of that weight.", "The empty d shell of Ba is projected on for the shares, and not for the counts.", "The d shells of Ba and Sc are wide enough to take in part of the neighbours' states, so their weight in the filled states can be too high.", "These states are calculated without spin–orbit coupling, which would split Ba 5p.", "The remaining notes are on the crystal's structure and ground state.", "The gap of a halide in r²SCAN+rVV10 is typically 25 to 35% too narrow, by our tests."], "values": {"filled_shells": {"Ba 5p": {"electrons_per_atom": 6.0, "centre_eV": -10.91, "lower_mark_eV": -11.4, "upper_mark_eV": -10.4}, "Sc 3d": {"electrons_per_atom": 1.5, "centre_eV": null, "lower_mark_eV": null, "upper_mark_eV": -1.3}, "Cl 3p": {"electrons_per_atom": 5.6, "centre_eV": -1.59, "lower_mark_eV": -2.8, "upper_mark_eV": -0.5}}, "shares_within_0.3_eV_of_the_valence_band_top_percent": {"Cl 3p": 97, "Ba 5d": 2, "Sc 3d": 1, "the rest": 1}, "shares_within_0.3_eV_of_the_conduction_band_bottom_percent": {"Sc 3d": 86, "Cl 3p": 9, "Ba 5d": 2, "the rest": 3}, "shares_of_the_highest_filled_state_percent": {"Cl 3p": 97, "Ba 5d": 1, "Sc 3d": 1, "the rest": 1}, "shares_of_the_lowest_empty_state_percent": {"Sc 3d": 84, "Cl 3p": 7, "Ba 5d": 4, "the rest": 4}}, "structure": {"cell": {"a": 6.865, "b": 13.419, "c": 11.985, "beta": 95.67}, "sites": [["Ba", "4e", 0.2381, 0.1621, 0.0093], ["Ba", "4e", 0.2394, 0.5748, 0.1319], ["Sc", "4e", 0.2971, 0.6313, 0.7041], ["Cl", "4e", 0.0291, 0.7438, 0.7357], ["Cl", "4e", 0.0397, 0.5002, 0.6545], ["Cl", "4e", 0.1275, 0.1237, 0.5224], ["Cl", "4e", 0.2721, 0.6949, 0.5077], ["Cl", "4e", 0.3753, 0.563, 0.8901], ["Cl", "4e", 0.4574, 0.0098, 0.8585], ["Cl", "4e", 0.4527, 0.2335, 0.2586]], "relaxed_in": "r²SCAN+rVV10", "starting_structure": "a calculated one from the Materials Project"}, "ground_state": {"method": "r²SCAN+rVV10", "program": "our DFT code", "energy_above_hull_meV_per_atom": 8, "magnetic_order": "none"}, "notes_on_the_results": {"notes": ["Part of Sc 3d lies far down, among the s bands, which pull its lower mark down to −11.3 eV, and can pull its centre too, which comes out at −2.88 eV, so neither is given as a value.", "The highest energy at which Ba 5p holds most of the states is −10.37 eV, and the next band begins 6.95 eV above that."]}, "run_times": {"this_property": ["Our DFT code, r²SCAN+rVV10 single point with density of states, 2 runs (40 atoms, 36 k-points, 200-point k-mesh for the density of states): 2.0 to 2.5 min each on 16 vCPUs (AMD EPYC).", "Of these, the runs added for the analysis of the shells (methods run: r²SCAN+rVV10) used 39 vCPU-minutes.", "Of these, the runs added for the analysis of the band edges (methods run: r²SCAN+rVV10) used 33 vCPU-minutes.", "A calculation may also rest on runs that weren't added for it."]}}